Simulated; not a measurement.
{"formula": "Au4ZnGa2", "space_group": "R-3m", "property": "orbital make-up of the electronic states", "method": {"name": "r²SCAN, with Löwdin's projections of the states", "program": "our DFT code", "known_error": "In our tests on 61 crystals, our DFT code and VASP agreed within 0.05 eV on a centre and 1 point on a share nine times in ten, but another choice of orbitals often changes a share by 10 to 60% of itself, and typically moves a centre by 0.1 eV, or by 0.3 for an early metal's d and 0.7 for a metal's p."}, "notes": ["Our DFT code projects the states on free atoms' orbitals, made orthogonal by Löwdin's method, and our own script averages over energy, so counts and shares are approximate.", "A shell's centre is the mean energy of the middle 80% of its filled states, over all its element's atoms, and its marks are the means around their 10% and 90% points. Its count includes its share of the bonds, so a formally empty shell has one too.", "In our tests against measurement (in arXiv:1505.05245 and arXiv:2007.11150), r²SCAN put the d states of Zn and Cd 1.6 to 3.2 eV too high.", "Energies are from the Fermi level, and states are counted down to −12 eV, or −17 for Zn 3d, Ga 4s and Ga 4p. A shell may have gaps between its marks, so its centre is a mean and needn't be a level. Weight in a distant band can pull a mark far out, and the centre too.", "Densities of states are of both spins, and are converged to about 5%, except beside narrow peaks and in dips. Those at the Fermi level are averaged over about 0.1 eV, so beside a steep edge they take in its tail.", "The rest of the states lies in shells that aren't named, such as most elements' outer s, or in no orbital, as between the atoms. Most metals' empty p shells aren't projected on, so their neighbours' counts and shares take in part of that weight.", "These states are calculated without spin–orbit coupling, which would split Au 5d."], "values": {"filled_shells": {"Au 5d": {"electrons_per_atom": 9.7, "centre_eV": -5.01, "lower_mark_eV": -6.7, "upper_mark_eV": -3.5}, "Zn 3d": {"electrons_per_atom": 10.0, "centre_eV": -8.04, "lower_mark_eV": -8.3, "upper_mark_eV": -6.8}, "Ga 4s": {"electrons_per_atom": 1.4, "centre_eV": -6.99, "lower_mark_eV": -9.8, "upper_mark_eV": -1.2}, "Ga 4p": {"electrons_per_atom": 2.6, "centre_eV": -4.12, "lower_mark_eV": -7.8, "upper_mark_eV": -0.7}}, "states_at_the_fermi_level_per_eV_per_atom": 0.26, "mean_states_per_eV_per_atom_in_ranges_from_the_fermi_level": {"−1.5 to 0 eV": 0.31, "−0.3 to 0 eV": 0.28, "0 to 0.3 eV": 0.26, "0 to 1.5 eV": 0.28}, "shares_at_the_fermi_level_percent": {"Ga 4p": 38, "Au 5d": 19, "Ga 4s": 14, "the rest": 28}, "states_at_the_fermi_level_per_eV_per_atom_of_its_element": {"Au 5d": 0.087, "Zn 3d": 0.007, "Ga 4s": 0.13, "Ga 4p": 0.35}}, "structure": {"cell": {"a": 4.407, "c": 21.755}, "sites": [["Au", "6c", 0, 0, 0.1244], ["Au", "6c", 0, 0, 0.3763], ["Zn", "3a", 0, 0, 0], ["Ga", "6c", 0, 0, 0.244]], "relaxed_in": "r²SCAN", "starting_structure": "a calculated one from the Alexandria database"}, "ground_state": {"method": "r²SCAN", "program": "our DFT code", "energy_above_hull_meV_per_atom": 74, "magnetic_order": "none"}, "notes_on_the_results": {"notes": ["Within 1.5 eV of the Fermi level the density of states, per eV and atom and averaged over about 0.1 eV, is highest (0.36) at the lower end of that range. Within 1.5 eV of the Fermi level it is lowest (0.26) at +0.20 eV."]}, "run_times": {"this_property": ["Our DFT code, r²SCAN single point with density of states (7 atoms, 10×10×10 k-mesh, 18×18×18 k-mesh for the density of states): 23 s on 16 vCPUs (AMD EPYC)."]}}